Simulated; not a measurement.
{"material": "amorphous Sr₂Tb₂O₅ on GaN", "family": "amorphous insulators on GaN and silicon carbide", "design": {"channel": "GaN", "host": "Tb", "guest": "Sr", "share": 0.5, "nitrogen": 0}, "what": "one periodic stack of amorphous Sr₂Tb₂O₅ and GaN(0001), with two interfaces", "formula": "Ga120Sr22Tb22H18N120O64", "method": "Quenched from the melt with the learned potential PET-MAD, and partly relaxed in r²SCAN (our DFT code) with the channel's inner planes held. The barriers use this stack's line-up, HSE06 edges for the channel, and dielectric-dependent PBE0 edges for the vibrating glass. The channel is two mirrored halves, whose backs are capped with hydrogen and face each other across a gap.", "check_against_measurements": {"summary": "Barriers for holes were compared with 18 photoemission values from three groups, mostly of simple oxides on GaN. A change of insulator within one group's values was 0.63 eV off, against 1.03 eV for predicting no change, but among the metal oxides alone it was hardly better than predicting no change. Barriers for electrons failed the same check (1.6 eV off, no better than no change), and oxynitrides, the interface's own dipole and the other properties are unchecked.", "properties": {"barrier for holes": {"bar": "missed, with an error in a change of 0.63 eV, where 0.5 was allowed and predicting no change gives 1.03", "least_change_taken_as_resolved": "0.65 eV"}}, "failed": {"barrier for electrons": "an error in a change of 1.63 eV, against a bar of 0.50 and 1.60 for predicting no change"}}, "known_limit": "Against 12 measured cases on GaN and SiC, ten of this method's conduction edges were within about 0.8 eV, as often high as low. MgO's was about 3 eV too low, and that of an oxide of Al and Ti 1.5 eV too high. So a change in the barrier for electrons between insulators was no better than predicting none. Where our DFT code holds a lanthanide's 4f shell in the core, it uses pslibrary's PAW files with an added f projector. That projector was set by agreement with VASP, so a repeat in VASP isn't wholly independent.", "caveats": ["The learned potential treated Tb as Y. DFT has Tb with its 4f shell in the core, so the edges leave out any 4f levels.", "By our own rule, a cell is partly crystallised if its cations' strongest Bragg peak is over half a perfect crystal's. Glassy ones have 0.15 to 0.4 of it, and some lie between.", "The hybrid's gaps of these glasses can miss those of real films by about 2 eV either way. Silica's is 9.9 eV against a measured 8.9 (Afanas'ev and Stesmans, 2000), and MgO's barriers on GaN are 2.3 eV for holes and 0.1 for electrons, against a measured 1.2 and 2.8 (Supardan and colleagues, 2019)."], "quench_ps": 13.8, "partly_crystallised": false, "strongest_bragg_peak_of_the_cations": 0.438, "barriers_ev": {"electrons": 1.677, "holes": 0.122}, "r2scan_gap_at_one_k_point_ev": 1.612, "largest_force_left_ev_angstrom": 0.158, "structure_from_learned_potential": {"lattice_angstrom": [[9.567, 5.524, 0.0], [-9.567, 5.524, 0.0], [0.0, 0.0, 48.661]], "sites_fractional": [["Ga", 0.0122, 0.5131, 0.5781], ["Ga", 0.1717, 0.8428, 0.579], ["Ga", 0.0031, 0.9988, 0.5773], ["Ga", 0.1614, 0.3273, 0.5793], ["Ga", 0.3417, 0.6655, 0.5784], ["Ga", 0.3443, 0.1811, 0.579], ["Ga", 0.5013, 0.5001, 0.5684], ["Ga", 0.6707, 0.8407, 0.577], ["Ga", 0.4969, 0.9925, 0.5763], ["Ga", 0.6812, 0.3324, 0.5779], ["Ga", 0.8253, 0.6589, 0.5776], ["Ga", 0.8344, 0.1699, 0.5663], ["N", 0.1794, 0.677, 0.5645], ["N", 0.3382, 0.0103, 0.5643], ["N", 0.1711, 0.168, 0.5646], ["N", 0.3285, 0.492, 0.5633], ["N", 0.5022, 0.8299, 0.5627], ["N", 0.515, 0.3384, 0.5632], ["N", 0.667, 0.6716, 0.5628], ["N", 0.8383, 0.0033, 0.5622], ["N", 0.6627, 0.1613, 0.5619], ["N", 0.8407, 0.5022, 0.5637], ["N", 0.9956, 0.8275, 0.5645], ["N", 0.0032, 0.3403, 0.5635], ["Ga", 0.1691, 0.6694, 0.5242], ["Ga", 0.3332, 0.0011, 0.5241], ["Ga", 0.1676, 0.1669, 0.5242], ["Ga", 0.3305, 0.4994, 0.5227], ["Ga", 0.4999, 0.8325, 0.5232], ["Ga", 0.5013, 0.3311, 0.5226], ["Ga", 0.6691, 0.6693, 0.5224], ["Ga", 0.8341, 0.9977, 0.522], ["Ga", 0.6631, 0.1657, 0.5219], ["Ga", 0.8346, 0.5004, 0.5237], ["Ga", 0.0, 0.8321, 0.5241], ["Ga", 0.0037, 0.3376, 0.5225], ["N", 0.0, 0.5, 0.5101], ["N", 0.1667, 0.8333, 0.5101], ["N", 0.0, 0.0, 0.5101], ["N", 0.1667, 0.3333, 0.5101], ["N", 0.3333, 0.6667, 0.5101], ["N", 0.3333, 0.1667, 0.5101], ["N", 0.5, 0.5, 0.5101], ["N", 0.6667, 0.8333, 0.5101], ["N", 0.5, 0.0, 0.5101], ["N", 0.6667, 0.3333, 0.5101], ["N", 0.8333, 0.6667, 0.5101], ["N", 0.8333, 0.1667, 0.5101], ["Ga", 0.0, 0.5, 0.4698], ["Ga", 0.1667, 0.8333, 0.4698], ["Ga", 0.0, 0.0, 0.4698], ["Ga", 0.1667, 0.3333, 0.4698], ["Ga", 0.3333, 0.6667, 0.4698], ["Ga", 0.3333, 0.1667, 0.4698], ["Ga", 0.5, 0.5, 0.4698], ["Ga", 0.6667, 0.8333, 0.4698], ["Ga", 0.5, 0.0, 0.4698], ["Ga", 0.6667, 0.3333, 0.4698], ["Ga", 0.8333, 0.6667, 0.4698], ["Ga", 0.8333, 0.1667, 0.4698], ["N", 0.1667, 0.6667, 0.4567], ["N", 0.3333, 1.0, 0.4567], ["N", 0.1667, 0.1667, 0.4567], ["N", 0.3333, 0.5, 0.4567], ["N", 0.5, 0.8333, 0.4567], ["N", 0.5, 0.3333, 0.4567], ["N", 0.6667, 0.6667, 0.4567], ["N", 0.8333, 1.0, 0.4567], ["N", 0.6667, 0.1667, 0.4567], ["N", 0.8333, 0.5, 0.4567], ["N", 0.0, 0.8333, 0.4567], ["N", 1.0, 0.3333, 0.4567], ["Ga", 0.1667, 0.6667, 0.4165], ["Ga", 0.3333, 1.0, 0.4165], ["Ga", 0.1667, 0.1667, 0.4165], ["Ga", 0.3333, 0.5, 0.4165], ["Ga", 0.5, 0.8333, 0.4165], ["Ga", 0.5, 0.3333, 0.4165], ["Ga", 0.6667, 0.6667, 0.4165], ["Ga", 0.8333, 1.0, 0.4165], ["Ga", 0.6667, 0.1667, 0.4165], ["Ga", 0.8333, 0.5, 0.4165], ["Ga", 0.0, 0.8333, 0.4165], ["Ga", 1.0, 0.3333, 0.4165], ["N", 0.0, 0.5, 0.4033], ["N", 0.1667, 0.8333, 0.4033], ["N", 0.0, 0.0, 0.4033], ["N", 0.1667, 0.3333, 0.4033], ["N", 0.3333, 0.6667, 0.4033], ["N", 0.3333, 0.1667, 0.4033], ["N", 0.5, 0.5, 0.4033], ["N", 0.6667, 0.8333, 0.4033], ["N", 0.5, 0.0, 0.4033], ["N", 0.6667, 0.3333, 0.4033], ["N", 0.8333, 0.6667, 0.4033], ["N", 0.8333, 0.1667, 0.4033], ["Ga", 0.0, 0.5, 0.3631], ["Ga", 0.1667, 0.8333, 0.3631], ["Ga", 0.0, 0.0, 0.3631], ["Ga", 0.1667, 0.3333, 0.3631], ["Ga", 0.3333, 0.6667, 0.3631], ["Ga", 0.3333, 0.1667, 0.3631], ["Ga", 0.5, 0.5, 0.3631], ["Ga", 0.6667, 0.8333, 0.3631], ["Ga", 0.5, 0.0, 0.3631], ["Ga", 0.6667, 0.3333, 0.3631], ["Ga", 0.8333, 0.6667, 0.3631], ["Ga", 0.8333, 0.1667, 0.3631], ["N", 0.1667, 0.6667, 0.3499], ["N", 0.3333, 1.0, 0.3499], ["N", 0.1667, 0.1667, 0.3499], ["N", 0.3333, 0.5, 0.3499], ["N", 0.5, 0.8333, 0.3499], ["N", 0.5, 0.3333, 0.3499], ["N", 0.6667, 0.6667, 0.3499], ["N", 0.8333, 1.0, 0.3499], ["N", 0.6667, 0.1667, 0.3499], ["N", 0.8333, 0.5, 0.3499], ["N", 0.0, 0.8333, 0.3499], ["N", 1.0, 0.3333, 0.3499], ["H", 0.3333, 1.0, 0.329], ["H", 0.1667, 0.1667, 0.329], ["H", 0.3333, 0.5, 0.329], ["H", 0.5, 0.8333, 0.329], ["H", 0.6667, 0.6667, 0.329], ["H", 0.6667, 0.1667, 0.329], ["H", 0.8333, 0.5, 0.329], ["H", 0.0, 0.8333, 0.329], ["H", 1.0, 0.3333, 0.329], ["Ga", 0.9892, 0.4956, 0.9985], ["Ga", 0.1714, 0.833, 0.998], ["Ga", 0.0005, 0.0016, 0.0098], ["Ga", 0.1686, 0.3436, 0.9981], ["Ga", 0.3334, 0.669, 0.0061], ["Ga", 0.3216, 0.1621, 0.9971], ["Ga", 0.5039, 0.4967, 0.9964], ["Ga", 0.6582, 0.8288, 0.9984], ["Ga", 0.5006, 0.017, 0.9977], ["Ga", 0.6641, 0.3318, 0.007], ["Ga", 0.8346, 0.6763, 0.9979], ["Ga", 0.8423, 0.1671, 0.9991], ["N", 0.1607, 0.6612, 0.0127], ["N", 0.3302, 0.0025, 0.0127], ["N", 0.1648, 0.1753, 0.0138], ["N", 0.3412, 0.5042, 0.0127], ["N", 0.4969, 0.8434, 0.0124], ["N", 0.4923, 0.3261, 0.0127], ["N", 0.664, 0.6652, 0.0123], ["N", 0.8275, 0.9938, 0.0138], ["N", 0.6752, 0.1691, 0.0136], ["N", 0.8286, 0.5057, 0.0133], ["N", 0.0059, 0.8351, 0.0137], ["N", 0.0013, 0.3374, 0.0132], ["Ga", 0.1645, 0.6659, 0.0535], ["Ga", 0.333, 0.0005, 0.0525], ["Ga", 0.1696, 0.1706, 0.0541], ["Ga", 0.3348, 0.4991, 0.0533], ["Ga", 0.5012, 0.8364, 0.0533], ["Ga", 0.497, 0.3326, 0.0534], ["Ga", 0.6661, 0.6659, 0.0523], ["Ga", 0.83, 0.9992, 0.0542], ["Ga", 0.6677, 0.1651, 0.0539], ["Ga", 0.8345, 0.5024, 0.0538], ["Ga", 0.0008, 0.8307, 0.0541], ["Ga", 0.0005, 0.334, 0.0529], ["N", 0.0, 0.5, 0.0665], ["N", 0.1667, 0.8333, 0.0665], ["N", 0.0, 0.0, 0.0665], ["N", 0.1667, 0.3333, 0.0665], ["N", 0.3333, 0.6667, 0.0665], ["N", 0.3333, 0.1667, 0.0665], ["N", 0.5, 0.5, 0.0665], ["N", 0.6667, 0.8333, 0.0665], ["N", 0.5, 0.0, 0.0665], ["N", 0.6667, 0.3333, 0.0665], ["N", 0.8333, 0.6667, 0.0665], ["N", 0.8333, 0.1667, 0.0665], ["Ga", 0.0, 0.5, 0.1067], ["Ga", 0.1667, 0.8333, 0.1067], ["Ga", 0.0, 0.0, 0.1067], ["Ga", 0.1667, 0.3333, 0.1067], ["Ga", 0.3333, 0.6667, 0.1067], ["Ga", 0.3333, 0.1667, 0.1067], ["Ga", 0.5, 0.5, 0.1067], ["Ga", 0.6667, 0.8333, 0.1067], ["Ga", 0.5, 0.0, 0.1067], ["Ga", 0.6667, 0.3333, 0.1067], ["Ga", 0.8333, 0.6667, 0.1067], ["Ga", 0.8333, 0.1667, 0.1067], ["N", 0.1667, 0.6667, 0.1199], ["N", 0.3333, 1.0, 0.1199], ["N", 0.1667, 0.1667, 0.1199], ["N", 0.3333, 0.5, 0.1199], ["N", 0.5, 0.8333, 0.1199], ["N", 0.5, 0.3333, 0.1199], ["N", 0.6667, 0.6667, 0.1199], ["N", 0.8333, 1.0, 0.1199], ["N", 0.6667, 0.1667, 0.1199], ["N", 0.8333, 0.5, 0.1199], ["N", 0.0, 0.8333, 0.1199], ["N", 1.0, 0.3333, 0.1199], ["Ga", 0.1667, 0.6667, 0.1601], ["Ga", 0.3333, 1.0, 0.1601], ["Ga", 0.1667, 0.1667, 0.1601], ["Ga", 0.3333, 0.5, 0.1601], ["Ga", 0.5, 0.8333, 0.1601], ["Ga", 0.5, 0.3333, 0.1601], ["Ga", 0.6667, 0.6667, 0.1601], ["Ga", 0.8333, 1.0, 0.1601], ["Ga", 0.6667, 0.1667, 0.1601], ["Ga", 0.8333, 0.5, 0.1601], ["Ga", 0.0, 0.8333, 0.1601], ["Ga", 1.0, 0.3333, 0.1601], ["N", 0.0, 0.5, 0.1733], ["N", 0.1667, 0.8333, 0.1733], ["N", 0.0, 0.0, 0.1733], ["N", 0.1667, 0.3333, 0.1733], ["N", 0.3333, 0.6667, 0.1733], ["N", 0.3333, 0.1667, 0.1733], ["N", 0.5, 0.5, 0.1733], ["N", 0.6667, 0.8333, 0.1733], ["N", 0.5, 0.0, 0.1733], ["N", 0.6667, 0.3333, 0.1733], ["N", 0.8333, 0.6667, 0.1733], ["N", 0.8333, 0.1667, 0.1733], ["Ga", 0.0, 0.5, 0.2135], ["Ga", 0.1667, 0.8333, 0.2135], ["Ga", 0.0, 0.0, 0.2135], ["Ga", 0.1667, 0.3333, 0.2135], ["Ga", 0.3333, 0.6667, 0.2135], ["Ga", 0.3333, 0.1667, 0.2135], ["Ga", 0.5, 0.5, 0.2135], ["Ga", 0.6667, 0.8333, 0.2135], ["Ga", 0.5, 0.0, 0.2135], ["Ga", 0.6667, 0.3333, 0.2135], ["Ga", 0.8333, 0.6667, 0.2135], ["Ga", 0.8333, 0.1667, 0.2135], ["N", 0.1667, 0.6667, 0.2266], ["N", 0.3333, 1.0, 0.2266], ["N", 0.1667, 0.1667, 0.2266], ["N", 0.3333, 0.5, 0.2266], ["N", 0.5, 0.8333, 0.2266], ["N", 0.5, 0.3333, 0.2266], ["N", 0.6667, 0.6667, 0.2266], ["N", 0.8333, 1.0, 0.2266], ["N", 0.6667, 0.1667, 0.2266], ["N", 0.8333, 0.5, 0.2266], ["N", 0.0, 0.8333, 0.2266], ["N", 1.0, 0.3333, 0.2266], ["H", 0.3333, 1.0, 0.2476], ["H", 0.1667, 0.1667, 0.2476], ["H", 0.3333, 0.5, 0.2476], ["H", 0.5, 0.8333, 0.2476], ["H", 0.6667, 0.6667, 0.2476], ["H", 0.6667, 0.1667, 0.2476], ["H", 0.8333, 0.5, 0.2476], ["H", 0.0, 0.8333, 0.2476], ["H", 1.0, 0.3333, 0.2476], ["O", 0.5215, 0.0973, 0.9634], ["Tb", 0.9144, 0.8136, 0.8789], ["Sr", 0.5318, 0.0397, 0.871], ["O", 0.4929, 0.9632, 0.6129], ["O", 0.5293, 0.4958, 0.7205], ["O", 0.6255, 0.815, 0.9622], ["Tb", 0.6401, 0.2377, 0.8189], ["O", 0.4251, 0.2262, 0.9123], ["Tb", 0.001, 0.6714, 0.9345], ["O", 0.9592, 0.3878, 0.6645], ["O", 0.1797, 0.8913, 0.6148], ["O", 0.0909, 0.2287, 0.9115], ["O", 0.6491, 0.0511, 0.6662], ["Tb", 0.1863, 0.5002, 0.6424], ["O", 0.4775, 0.6367, 0.7881], ["O", 0.9413, 0.7074, 0.6622], ["O", 0.3887, 0.2606, 0.6147], ["Tb", 0.5176, 0.8261, 0.6412], ["O", 0.3336, 0.4249, 0.6639], ["O", 0.8096, 0.2321, 0.9084], ["O", 0.1931, 0.8166, 0.9615], ["O", 0.251, 0.5623, 0.7187], ["O", 0.6461, 0.292, 0.8609], ["Tb", 0.2299, 0.7831, 0.8354], ["Sr", 0.6599, 0.6678, 0.9316], ["O", 0.0331, 0.7352, 0.8533], ["O", 0.3076, 0.7288, 0.6638], ["O", 0.8186, 0.9187, 0.9072], ["O", 0.4163, 0.5179, 0.9032], ["O", 0.2916, 0.0296, 0.6721], ["Tb", 0.3502, 0.0259, 0.7777], ["O", 0.7821, 0.1817, 0.7962], ["Tb", 0.0363, 0.0007, 0.7674], ["Sr", 0.9929, 0.0054, 0.9425], ["Tb", 0.9012, 0.1205, 0.8821], ["O", 0.2523, 0.1349, 0.9619], ["O", 0.7281, 0.677, 0.8527], ["Tb", 0.5253, 0.4758, 0.641], ["O", 0.0457, 0.5513, 0.6153], ["Sr", 0.3334, 0.6882, 0.9097], ["Tb", 0.4418, 0.6003, 0.699], ["O", 0.5136, 0.4591, 0.9601], ["O", 0.9829, 1.0, 0.6139], ["O", 0.8685, 0.8917, 0.7333], ["Tb", 0.9835, 0.3967, 0.8041], ["O", 0.3951, 0.0153, 0.8261], ["Sr", 0.7766, 0.6265, 0.7064], ["Tb", 0.7268, 0.258, 0.6897], ["Sr", 0.2111, 0.1104, 0.8347], ["O", 0.5595, 0.1702, 0.718], ["O", 0.366, 0.3642, 0.8366], ["Tb", 0.0054, 0.348, 0.9354], ["Tb", 0.3161, 0.0097, 0.9332], ["O", 0.2495, 0.1094, 0.7496], ["O", 0.6173, 0.6842, 0.6611], ["Sr", 0.3966, 0.3884, 0.7874], ["O", 0.7274, 0.3064, 0.6129], ["O", 0.9862, 0.2982, 0.8468], ["O", 0.3733, 0.6344, 0.6144], ["O", 0.5793, 0.8236, 0.7115], ["Sr", 0.6571, 0.3285, 0.9315], ["O", 0.8045, 0.5735, 0.9075], ["O", 0.8558, 0.199, 0.7163], ["O", 0.1191, 0.3135, 0.6161], ["O", 0.7588, 0.6087, 0.614], ["O", 0.1911, 0.3872, 0.9617], ["Sr", 0.275, 0.6387, 0.7679], ["O", 0.4394, 0.9329, 0.9132], ["Sr", 0.393, 0.2414, 0.7112], ["Tb", 0.3196, 0.3344, 0.9313], ["O", 0.6386, 0.3874, 0.663], ["Sr", 0.8591, 0.1438, 0.6334], ["Sr", 0.4985, 0.1428, 0.639], ["O", 0.8778, 0.1538, 0.9632], ["Sr", 0.578, 0.7575, 0.8353], ["O", 0.1273, 0.901, 0.7943], ["Sr", 0.2364, 0.4617, 0.8565], ["Sr", 0.8786, 0.6999, 0.8134], ["Tb", 0.7986, 0.9879, 0.7026], ["Sr", 0.4265, 0.9208, 0.7091], ["O", 0.5217, 0.2499, 0.7843], ["O", 0.7144, 0.0089, 0.8512], ["O", 0.0198, 0.4408, 0.7606], ["Tb", 0.8565, 0.4953, 0.6398], ["O", 0.9379, 0.4746, 0.9622], ["Tb", 0.8383, 0.8171, 0.6395], ["O", 0.9857, 0.0125, 0.8549], ["O", 0.1744, 0.5895, 0.815], ["Tb", 0.8822, 0.0748, 0.8191], ["Sr", 0.5507, 0.4407, 0.8709], ["Sr", 0.1723, 0.1475, 0.644], ["O", 0.4053, 0.886, 0.7587], ["O", 0.9149, 0.0067, 0.666], ["Sr", 0.7345, 0.2956, 0.7554], ["O", 0.8239, 0.4501, 0.8112], ["O", 0.8241, 0.8882, 0.7953], ["Tb", 0.0261, 0.4251, 0.717], ["O", 0.6945, 0.8664, 0.614], ["O", 0.3654, 0.7387, 0.8605], ["O", 0.8439, 0.456, 0.7148], ["O", 0.0894, 0.1725, 0.7965], ["Sr", 0.6392, 0.8294, 0.7619], ["Tb", 0.1726, 0.8219, 0.6546], ["Sr", 0.6622, 0.0107, 0.9366], ["O", 0.0877, 0.8839, 0.9139], ["O", 0.8656, 0.7245, 0.9619], ["O", 0.0819, 0.5456, 0.9099], ["Sr", 0.8937, 0.4618, 0.8717]]}, "structure_after_r2scan": {"lattice_angstrom": [[9.567, 5.524, 0.0], [-9.567, 5.524, 0.0], [0.0, 0.0, 48.661]], "sites_fractional": [["Ga", 0.0119, 0.5125, 0.5781], ["Ga", 0.1715, 0.8425, 0.5791], ["Ga", 0.0026, 0.9982, 0.5775], ["Ga", 0.161, 0.3263, 0.5793], ["Ga", 0.3409, 0.6646, 0.5786], ["Ga", 0.3428, 0.1793, 0.5789], ["Ga", 0.5007, 0.4997, 0.5692], ["Ga", 0.67, 0.8397, 0.577], ["Ga", 0.4962, 0.9912, 0.5766], ["Ga", 0.6793, 0.3311, 0.5779], ["Ga", 0.8243, 0.6573, 0.5775], ["Ga", 0.8343, 0.17, 0.567], ["N", 0.1791, 0.6768, 0.5646], ["N", 0.338, 0.0095, 0.5642], ["N", 0.1704, 0.167, 0.5644], ["N", 0.3281, 0.4915, 0.5634], ["N", 0.5016, 0.8291, 0.5627], ["N", 0.5136, 0.3378, 0.5631], ["N", 0.6666, 0.6708, 0.5628], ["N", 0.838, 0.0032, 0.5623], ["N", 0.6623, 0.1602, 0.562], ["N", 0.84, 0.5007, 0.5637], ["N", 0.9951, 0.8267, 0.5646], ["N", 0.0032, 0.34, 0.5634], ["Ga", 0.1692, 0.6696, 0.5244], ["Ga", 0.3332, 0.0012, 0.5242], ["Ga", 0.1676, 0.1669, 0.5243], ["Ga", 0.3305, 0.4993, 0.523], ["Ga", 0.4997, 0.8324, 0.5234], ["Ga", 0.5013, 0.3314, 0.5229], ["Ga", 0.6687, 0.6691, 0.5226], ["Ga", 0.8341, 0.998, 0.5224], ["Ga", 0.6631, 0.1655, 0.5222], ["Ga", 0.8346, 0.5004, 0.5239], ["Ga", 0.9998, 0.832, 0.5244], ["Ga", 0.0035, 0.3375, 0.5228], ["N", 0.0, 0.5, 0.5101], ["N", 0.1667, 0.8333, 0.5101], ["N", 0.0, 0.0, 0.5101], ["N", 0.1667, 0.3333, 0.5101], ["N", 0.3333, 0.6667, 0.5101], ["N", 0.3333, 0.1667, 0.5101], ["N", 0.5, 0.5, 0.5101], ["N", 0.6667, 0.8333, 0.5101], ["N", 0.5, 0.0, 0.5101], ["N", 0.6667, 0.3333, 0.5101], ["N", 0.8333, 0.6667, 0.5101], ["N", 0.8333, 0.1667, 0.5101], ["Ga", 0.0, 0.5, 0.4698], ["Ga", 0.1667, 0.8333, 0.4698], ["Ga", 0.0, 0.0, 0.4698], ["Ga", 0.1667, 0.3333, 0.4698], ["Ga", 0.3333, 0.6667, 0.4698], ["Ga", 0.3333, 0.1667, 0.4698], ["Ga", 0.5, 0.5, 0.4698], ["Ga", 0.6667, 0.8333, 0.4698], ["Ga", 0.5, 0.0, 0.4698], ["Ga", 0.6667, 0.3333, 0.4698], ["Ga", 0.8333, 0.6667, 0.4698], ["Ga", 0.8333, 0.1667, 0.4698], ["N", 0.1667, 0.6667, 0.4567], ["N", 0.3333, 1.0, 0.4567], ["N", 0.1667, 0.1667, 0.4567], ["N", 0.3333, 0.5, 0.4567], ["N", 0.5, 0.8333, 0.4567], ["N", 0.5, 0.3333, 0.4567], ["N", 0.6667, 0.6667, 0.4567], ["N", 0.8333, 1.0, 0.4567], ["N", 0.6667, 0.1667, 0.4567], ["N", 0.8333, 0.5, 0.4567], ["N", 0.0, 0.8333, 0.4567], ["N", 1.0, 0.3333, 0.4567], ["Ga", 0.1667, 0.6667, 0.4165], ["Ga", 0.3333, 1.0, 0.4165], ["Ga", 0.1667, 0.1667, 0.4165], ["Ga", 0.3333, 0.5, 0.4165], ["Ga", 0.5, 0.8333, 0.4165], ["Ga", 0.5, 0.3333, 0.4165], ["Ga", 0.6667, 0.6667, 0.4165], ["Ga", 0.8333, 1.0, 0.4165], ["Ga", 0.6667, 0.1667, 0.4165], ["Ga", 0.8333, 0.5, 0.4165], ["Ga", 0.0, 0.8333, 0.4165], ["Ga", 1.0, 0.3333, 0.4165], ["N", 0.0, 0.5, 0.4033], ["N", 0.1667, 0.8333, 0.4033], ["N", 0.0, 0.0, 0.4033], ["N", 0.1667, 0.3333, 0.4033], ["N", 0.3333, 0.6667, 0.4033], ["N", 0.3333, 0.1667, 0.4033], ["N", 0.5, 0.5, 0.4033], ["N", 0.6667, 0.8333, 0.4033], ["N", 0.5, 0.0, 0.4033], ["N", 0.6667, 0.3333, 0.4033], ["N", 0.8333, 0.6667, 0.4033], ["N", 0.8333, 0.1667, 0.4033], ["Ga", 0.0, 0.5, 0.3631], ["Ga", 0.1667, 0.8333, 0.3631], ["Ga", 0.0, 0.0, 0.3631], ["Ga", 0.1667, 0.3333, 0.3631], ["Ga", 0.3333, 0.6667, 0.3631], ["Ga", 0.3333, 0.1667, 0.3631], ["Ga", 0.5, 0.5, 0.3631], ["Ga", 0.6667, 0.8333, 0.3631], ["Ga", 0.5, 0.0, 0.3631], ["Ga", 0.6667, 0.3333, 0.3631], ["Ga", 0.8333, 0.6667, 0.3631], ["Ga", 0.8333, 0.1667, 0.3631], ["N", 0.1667, 0.6667, 0.3499], ["N", 0.3333, 1.0, 0.3499], ["N", 0.1667, 0.1667, 0.3499], ["N", 0.3333, 0.5, 0.3499], ["N", 0.5, 0.8333, 0.3499], ["N", 0.5, 0.3333, 0.3499], ["N", 0.6667, 0.6667, 0.3499], ["N", 0.8333, 1.0, 0.3499], ["N", 0.6667, 0.1667, 0.3499], ["N", 0.8333, 0.5, 0.3499], ["N", 0.0, 0.8333, 0.3499], ["N", 1.0, 0.3333, 0.3499], ["H", 0.3333, 1.0, 0.329], ["H", 0.1667, 0.1667, 0.329], ["H", 0.3333, 0.5, 0.329], ["H", 0.5, 0.8333, 0.329], ["H", 0.6667, 0.6667, 0.329], ["H", 0.6667, 0.1667, 0.329], ["H", 0.8333, 0.5, 0.329], ["H", 0.0, 0.8333, 0.329], ["H", 1.0, 0.3333, 0.329], ["Ga", 0.9868, 0.492, 0.9985], ["Ga", 0.1683, 0.8289, 0.9981], ["Ga", 1.0, 0.0006, 0.0086], ["Ga", 0.1656, 0.3407, 0.9982], ["Ga", 0.3325, 0.6678, 0.0051], ["Ga", 0.319, 0.1584, 0.9972], ["Ga", 0.4999, 0.4928, 0.9966], ["Ga", 0.6538, 0.8234, 0.9985], ["Ga", 0.498, 0.014, 0.9979], ["Ga", 0.663, 0.3301, 0.0057], ["Ga", 0.8318, 0.6731, 0.9979], ["Ga", 0.8388, 0.1628, 0.999], ["N", 0.159, 0.6578, 0.0128], ["N", 0.3274, 0.9988, 0.0128], ["N", 0.1635, 0.1738, 0.014], ["N", 0.3383, 0.5022, 0.0126], ["N", 0.495, 0.8415, 0.0128], ["N", 0.4907, 0.3228, 0.0127], ["N", 0.6613, 0.6613, 0.0125], ["N", 0.8253, 0.9896, 0.0137], ["N", 0.6731, 0.1675, 0.0134], ["N", 0.8272, 0.5036, 0.0133], ["N", 0.0037, 0.8333, 0.0134], ["N", 0.998, 0.3334, 0.0132], ["Ga", 0.1645, 0.6653, 0.0532], ["Ga", 0.3327, 0.0001, 0.0524], ["Ga", 0.169, 0.1702, 0.0539], ["Ga", 0.3346, 0.4992, 0.053], ["Ga", 0.5005, 0.8361, 0.0532], ["Ga", 0.4972, 0.3321, 0.0531], ["Ga", 0.6658, 0.6654, 0.0522], ["Ga", 0.83, 0.9985, 0.0539], ["Ga", 0.6676, 0.1654, 0.0535], ["Ga", 0.8338, 0.5019, 0.0534], ["Ga", 0.0006, 0.8309, 0.0537], ["Ga", 0.0002, 0.3337, 0.0527], ["N", 0.0, 0.5, 0.0665], ["N", 0.1667, 0.8333, 0.0665], ["N", 0.0, 0.0, 0.0665], ["N", 0.1667, 0.3333, 0.0665], ["N", 0.3333, 0.6667, 0.0665], ["N", 0.3333, 0.1667, 0.0665], ["N", 0.5, 0.5, 0.0665], ["N", 0.6667, 0.8333, 0.0665], ["N", 0.5, 0.0, 0.0665], ["N", 0.6667, 0.3333, 0.0665], ["N", 0.8333, 0.6667, 0.0665], ["N", 0.8333, 0.1667, 0.0665], ["Ga", 0.0, 0.5, 0.1067], ["Ga", 0.1667, 0.8333, 0.1067], ["Ga", 0.0, 0.0, 0.1067], ["Ga", 0.1667, 0.3333, 0.1067], ["Ga", 0.3333, 0.6667, 0.1067], ["Ga", 0.3333, 0.1667, 0.1067], ["Ga", 0.5, 0.5, 0.1067], ["Ga", 0.6667, 0.8333, 0.1067], ["Ga", 0.5, 0.0, 0.1067], ["Ga", 0.6667, 0.3333, 0.1067], ["Ga", 0.8333, 0.6667, 0.1067], ["Ga", 0.8333, 0.1667, 0.1067], ["N", 0.1667, 0.6667, 0.1199], ["N", 0.3333, 1.0, 0.1199], ["N", 0.1667, 0.1667, 0.1199], ["N", 0.3333, 0.5, 0.1199], ["N", 0.5, 0.8333, 0.1199], ["N", 0.5, 0.3333, 0.1199], ["N", 0.6667, 0.6667, 0.1199], ["N", 0.8333, 1.0, 0.1199], ["N", 0.6667, 0.1667, 0.1199], ["N", 0.8333, 0.5, 0.1199], ["N", 0.0, 0.8333, 0.1199], ["N", 1.0, 0.3333, 0.1199], ["Ga", 0.1667, 0.6667, 0.1601], ["Ga", 0.3333, 1.0, 0.1601], ["Ga", 0.1667, 0.1667, 0.1601], ["Ga", 0.3333, 0.5, 0.1601], ["Ga", 0.5, 0.8333, 0.1601], ["Ga", 0.5, 0.3333, 0.1601], ["Ga", 0.6667, 0.6667, 0.1601], ["Ga", 0.8333, 1.0, 0.1601], ["Ga", 0.6667, 0.1667, 0.1601], ["Ga", 0.8333, 0.5, 0.1601], ["Ga", 0.0, 0.8333, 0.1601], ["Ga", 1.0, 0.3333, 0.1601], ["N", 0.0, 0.5, 0.1733], ["N", 0.1667, 0.8333, 0.1733], ["N", 0.0, 0.0, 0.1733], ["N", 0.1667, 0.3333, 0.1733], ["N", 0.3333, 0.6667, 0.1733], ["N", 0.3333, 0.1667, 0.1733], ["N", 0.5, 0.5, 0.1733], ["N", 0.6667, 0.8333, 0.1733], ["N", 0.5, 0.0, 0.1733], ["N", 0.6667, 0.3333, 0.1733], ["N", 0.8333, 0.6667, 0.1733], ["N", 0.8333, 0.1667, 0.1733], ["Ga", 0.0, 0.5, 0.2135], ["Ga", 0.1667, 0.8333, 0.2135], ["Ga", 0.0, 0.0, 0.2135], ["Ga", 0.1667, 0.3333, 0.2135], ["Ga", 0.3333, 0.6667, 0.2135], ["Ga", 0.3333, 0.1667, 0.2135], ["Ga", 0.5, 0.5, 0.2135], ["Ga", 0.6667, 0.8333, 0.2135], ["Ga", 0.5, 0.0, 0.2135], ["Ga", 0.6667, 0.3333, 0.2135], ["Ga", 0.8333, 0.6667, 0.2135], ["Ga", 0.8333, 0.1667, 0.2135], ["N", 0.1667, 0.6667, 0.2266], ["N", 0.3333, 1.0, 0.2266], ["N", 0.1667, 0.1667, 0.2266], ["N", 0.3333, 0.5, 0.2266], ["N", 0.5, 0.8333, 0.2266], ["N", 0.5, 0.3333, 0.2266], ["N", 0.6667, 0.6667, 0.2266], ["N", 0.8333, 1.0, 0.2266], ["N", 0.6667, 0.1667, 0.2266], ["N", 0.8333, 0.5, 0.2266], ["N", 0.0, 0.8333, 0.2266], ["N", 1.0, 0.3333, 0.2266], ["H", 0.3333, 1.0, 0.2476], ["H", 0.1667, 0.1667, 0.2476], ["H", 0.3333, 0.5, 0.2476], ["H", 0.5, 0.8333, 0.2476], ["H", 0.6667, 0.6667, 0.2476], ["H", 0.6667, 0.1667, 0.2476], ["H", 0.8333, 0.5, 0.2476], ["H", 0.0, 0.8333, 0.2476], ["H", 1.0, 0.3333, 0.2476], ["O", 0.5153, 0.0889, 0.9634], ["Tb", 0.8904, 0.7889, 0.8789], ["Sr", 0.5068, 0.0123, 0.8706], ["O", 0.4885, 0.96, 0.6131], ["O", 0.5398, 0.5132, 0.7229], ["O", 0.6012, 0.7926, 0.9631], ["Tb", 0.6279, 0.2192, 0.8199], ["O", 0.4096, 0.2102, 0.9126], ["Tb", 0.989, 0.6566, 0.934], ["O", 0.9545, 0.3808, 0.6639], ["O", 0.1806, 0.8918, 0.6147], ["O", 0.0791, 0.2157, 0.9108], ["O", 0.642, 0.0431, 0.6663], ["Tb", 0.1825, 0.4949, 0.6428], ["O", 0.4526, 0.6008, 0.7895], ["O", 0.9397, 0.7025, 0.6616], ["O", 0.3853, 0.2568, 0.6145], ["Tb", 0.5164, 0.8243, 0.6421], ["O", 0.3317, 0.4185, 0.6638], ["O", 0.7954, 0.2131, 0.9092], ["O", 0.1834, 0.8027, 0.9618], ["O", 0.2443, 0.5395, 0.7196], ["O", 0.6291, 0.2704, 0.863], ["Tb", 0.2126, 0.7594, 0.8357], ["Sr", 0.6454, 0.652, 0.9316], ["O", 0.0159, 0.7171, 0.8535], ["O", 0.3037, 0.721, 0.6644], ["O", 0.8005, 0.899, 0.9078], ["O", 0.4036, 0.5021, 0.9034], ["O", 0.2867, 0.0235, 0.6722], ["Tb", 0.3312, 0.0132, 0.7795], ["O", 0.7638, 0.1618, 0.7963], ["Tb", 0.0187, 0.9865, 0.7671], ["Sr", 0.9827, 0.9909, 0.9411], ["Tb", 0.8796, 0.1012, 0.8812], ["O", 0.2403, 0.1204, 0.9627], ["O", 0.7075, 0.6518, 0.8522], ["Tb", 0.5234, 0.4716, 0.6407], ["O", 0.0437, 0.5478, 0.6152], ["Sr", 0.3208, 0.6717, 0.9105], ["Tb", 0.4344, 0.5932, 0.6982], ["O", 0.5013, 0.4473, 0.9606], ["O", 0.9822, 0.998, 0.614], ["O", 0.8621, 0.8683, 0.7309], ["Tb", 0.9727, 0.3676, 0.8046], ["O", 0.3726, 0.9919, 0.8264], ["Sr", 0.7815, 0.6229, 0.7043], ["Tb", 0.7158, 0.25, 0.6903], ["Sr", 0.1812, 0.0797, 0.8354], ["O", 0.5489, 0.1642, 0.7191], ["O", 0.3346, 0.3319, 0.8388], ["Tb", 0.9925, 0.3328, 0.9349], ["Tb", 0.3038, 0.9951, 0.9332], ["O", 0.2411, 0.1194, 0.7532], ["O", 0.6148, 0.6814, 0.6607], ["Sr", 0.354, 0.3498, 0.7894], ["O", 0.7197, 0.3024, 0.613], ["O", 0.9653, 0.275, 0.8483], ["O", 0.37, 0.6318, 0.6145], ["O", 0.567, 0.8128, 0.7126], ["Sr", 0.6455, 0.309, 0.9283], ["O", 0.7923, 0.5611, 0.9075], ["O", 0.8443, 0.1867, 0.7161], ["O", 0.1172, 0.31, 0.6159], ["O", 0.7555, 0.6045, 0.6136], ["O", 0.1818, 0.3791, 0.9618], ["Sr", 0.2607, 0.6212, 0.7681], ["O", 0.4284, 0.9167, 0.9141], ["Sr", 0.3891, 0.2434, 0.715], ["Tb", 0.3069, 0.3206, 0.9316], ["O", 0.6354, 0.3851, 0.6635], ["Sr", 0.8555, 0.1401, 0.6345], ["Sr", 0.4918, 0.1372, 0.6394], ["O", 0.8682, 0.1392, 0.9634], ["Sr", 0.5508, 0.7268, 0.8344], ["O", 0.1064, 0.8926, 0.7947], ["Sr", 0.2123, 0.4345, 0.8595], ["Sr", 0.8654, 0.6788, 0.8137], ["Tb", 0.7864, 0.9748, 0.7033], ["Sr", 0.4154, 0.9123, 0.7106], ["O", 0.5115, 0.2375, 0.7857], ["O", 0.6897, 0.985, 0.8511], ["O", 0.0066, 0.4235, 0.7609], ["Tb", 0.8536, 0.4893, 0.64], ["O", 0.9291, 0.463, 0.9627], ["Tb", 0.8358, 0.814, 0.6395], ["O", 0.9564, 0.9841, 0.8543], ["O", 0.1601, 0.5658, 0.8157], ["Tb", 0.8498, 0.04, 0.8178], ["Sr", 0.5274, 0.4156, 0.8706], ["Sr", 0.1701, 0.1441, 0.6448], ["O", 0.3513, 0.861, 0.757], ["O", 0.9068, 0.0003, 0.6664], ["Sr", 0.7254, 0.2863, 0.7566], ["O", 0.8167, 0.4298, 0.8135], ["O", 0.8032, 0.8566, 0.7931], ["Tb", 0.0168, 0.4106, 0.7175], ["O", 0.6924, 0.865, 0.6139], ["O", 0.3475, 0.7199, 0.8617], ["O", 0.8379, 0.4475, 0.715], ["O", 0.0607, 0.1561, 0.7973], ["Sr", 0.6293, 0.7343, 0.7573], ["Tb", 0.1709, 0.8165, 0.6545], ["Sr", 0.6501, 0.9933, 0.937], ["O", 0.0774, 0.8693, 0.9137], ["O", 0.8574, 0.7176, 0.9618], ["O", 0.0681, 0.5291, 0.9093], ["Sr", 0.8781, 0.4456, 0.8703]]}, "definitions": "The barrier for holes is the channel's valence edge less the insulator's, and that for electrons is the insulator's conduction edge less the channel's. By our own rule, the glass's valence edge passes over one filled level for every 20 anions, which in oxides usually puts it 0.2 to 0.7 eV under the highest, and with nitrogen can put it further. Its conduction edge passes over up to as many empty levels that are spread over fewer than ten atoms.", "run_times": ["r²SCAN and HSE06 on the channel's crystal in our DFT code (4 atoms): 11 s on 16 vCPUs (Intel Xeon).", "melt, quench and vibrations of the glass with PET-MAD, 6 runs (99 atoms): 619 to 832 s each on 4 vCPUs (Intel Xeon).", "r²SCAN relaxation of the glass in our DFT code, 6 runs (99 atoms): 246 to 941 s each on 16 vCPUs (Intel Xeon).", "levels of the glass in our DFT code, once with HSE06 and twice with dielectric-dependent PBE0, 6 runs (99 atoms): 425 to 1,172 s each on 16 vCPUs (Intel Xeon).", "melt and quench of the insulator on the channel with PET-MAD, 10 runs (276 atoms): 856 to 1,496 s each on 16 vCPUs (AMD EPYC, Intel Xeon).", "r²SCAN relaxation of the stack in our DFT code, 10 runs (366 atoms): 678 to 2,124 s each on 16 vCPUs (Intel Xeon)."]}